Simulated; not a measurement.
{"material": "amorphous SiO₂/largely crystalline HfO₂ with an oxide layer of 75% Sr and 25% Ge", "family": "dipole layers between amorphous silica and largely crystalline hafnia", "design": {"dopant": "Ge", "codopant": "Sr", "share": 75}, "added_cations_1e14_per_cm2": {"Ge": 1.81, "Sr": 5.44}, "method": "Learned potentials made this structure. NEP89 quenched the two films, and PET-MAD relaxed them, and then, with every mass set to 25 u, melted the middle of the stack at 5000 K, held it at 3200 K for 4.5 ps, cooled it to 1400 K in 9 ps and then to 100 K, and relaxed it. r²SCAN at 500 eV (PAW, Γ point, dipole correction) then relaxed it for up to 12 steps, towards 0.12 eV/Å. Atoms tagged 0 stayed where the potentials put them, and those tagged 2 moved as one body. The undoped stacks' and crystalline oxides' values were calculated beforehand in the DFT code, with the same PAW files. A threshold shift is the vacuum step of a blank, which is the same stack with a layer of HfO₂, less this stack's.", "check_against_measurements": "This method missed its check: for six elements, differences between mean shifts were 0.32 V off, where 0.25 was allowed and predicting no change gives 0.44. That supports a large change's direction, and not its size. The other quantities are unchecked. No measured shift was compared for Ge. Measured with Sr alone, in other stacks: the most negative of five caps of unknown dose (Kirsch et al., Applied Physics Letters, 2008), whose shifts were 0.25 to 0.6 V in size (Sivasubramani et al., VLSI Symposium 2007).", "limits": "There is no silicon channel, gate metal or fixed charge, and the layer was put at the interface by hand. The potentials have no explicit long-range electrostatics. PET-MAD's energies favour large dipoles more than r²SCAN's do, so it probably exaggerates differences between layers. The slab's free faces can set its gap. The melt's height is fixed by an assumed volume for each oxide, which the added thickness mostly repeats.", "note": "This is one small glass. Its step scatters from glass to glass by 0.6 to 1.2 V, depending on the layer, so only the mean of many is a prediction. A state's shares are as the DFT code divides it among the atoms, and another division would give other shares.", "zero_of_the_shifts": "The blank only adds HfO₂ to HfO₂, which should shift nothing, yet its vacuum step lies 0.26 ± 0.05 V from that of the stack with no layer, for an unknown cause. So the zero of these shifts is unsure by about that much, and those from the blank were mostly more negative than the measured ones.", "threshold_shift_of_all_cells_V": {"mean": -0.923, "standard_error": 0.083, "cells": 128, "mean_from_the_stack_with_no_layer": -0.659}, "r2SCAN": {"vacuum_step_hafnia_less_silica_eV": 0.101, "slab_gap_eV": 3.787, "highest_filled_state_shares": {"Si": 0.0, "O": 0.95, "Hf": 0.04, "Sr": 0.0, "Ge": 0.0}, "lowest_empty_state_shares": {"Si": 0.08, "O": 0.62, "Hf": 0.03, "Sr": 0.22, "Ge": 0.06}, "threshold_shift_V": -2.243, "largest_force_left_eV_per_angstrom": 0.119, "dopants": {"Ge": {"effective_coordination_number": 3.97, "oxygen_bond_angstrom": 1.757, "share_of_its_oxygens_on_Si": 0.62, "share_of_its_oxygens_on_Hf": 0.25}, "Sr": {"effective_coordination_number": 5.18, "oxygen_bond_angstrom": 2.524, "share_of_its_oxygens_on_Si": 0.57, "share_of_its_oxygens_on_Hf": 0.64}}, "Si_O_Si_bridges": 39, "oxygens_on_one_Si": 18, "O_O_bonds": 0}, "structure_from_the_learned_potentials": {"cell_angstrom": [10.5, 10.5, 29.0], "elements": "Si Si O O O Si O Si Si O O Si O O Si O O O O O O Si O O Si Si Si Si O O O Si O O O O Si O Si O O O O O Si O O O Si O O Si O Si O O Si O O O Si O Si O O O O O Si O Si O Hf O Hf O O O O O O O O O Hf Hf Hf Hf O O O O O O O Hf Hf Hf O O O O O Hf Hf O O O O Hf O Hf O O O Hf O Hf Hf O Hf O O Hf O O O O Hf Hf Hf O Hf O O O O O Hf O Hf O O O O O O Sr O O O Ge Sr Sr O O Sr Sr Ge Sr O O", "tags": "110100111011100001001011010000100110001000000011011111000101111100111011111111111121212121222112112221222221222212122122121212212121112121111222111111111111111111", "positions_angstrom": [[9.867, 3.477, 12.006], [5.78, 7.553, 9.456], [6.332, 1.3, 5.124], [3.938, 2.172, 14.388], [5.314, 8.679, 8.332], [4.929, 1.329, 5.978], [3.992, 1.787, 11.573], [7.587, 2.9, 10.034], [8.512, 0.36, 16.153], [9.841, 3.925, 6.852], [6.014, 3.102, 10.346], [3.366, 8.546, 15.336], [4.491, 7.329, 15.71], [1.359, 10.039, 5.371], [8.41, 9.022, 7.318], [3.289, 8.158, 5.551], [5.456, 6.79, 6.348], [8.405, 3.282, 11.358], [3.045, 9.826, 7.564], [9.927, 9.384, 6.889], [4.463, 6.664, 9.944], [8.284, 3.799, 7.313], [2.121, 1.17, 9.879], [4.252, 9.886, 15.062], [10.483, 0.13, 6.016], [1.585, 5.31, 11.507], [7.74, 1.018, 5.899], [6.879, 6.454, 7.042], [4.402, 2.863, 6.058], [0.426, 1.409, 6.886], [10.16, 0.397, 9.736], [3.821, 6.833, 6.33], [3.861, 0.31, 5.288], [4.844, 4.071, 12.506], [0.271, 2.219, 11.469], [8.003, 7.577, 6.713], [0.567, 2.962, 7.278], [3.082, 6.84, 7.809], [0.625, 1.713, 9.966], [7.867, 2.301, 6.885], [8.279, 9.181, 8.91], [9.19, 0.723, 5.145], [6.716, 6.516, 8.661], [3.444, 5.372, 5.704], [4.472, 10.071, 8.337], [1.948, 3.514, 6.703], [6.032, 9.536, 12.891], [4.296, 10.318, 9.918], [2.856, 9.693, 5.934], [0.023, 4.839, 11.419], [7.763, 1.318, 9.636], [3.414, 5.772, 9.01], [6.383, 8.059, 10.873], [8.602, 10.458, 9.904], [8.104, 3.951, 8.905], [0.556, 2.949, 8.896], [3.469, 4.04, 6.654], [2.311, 5.188, 10.023], [7.447, 10.14, 6.68], [1.671, 6.856, 11.88], [5.326, 2.715, 11.758], [2.585, 9.976, 11.914], [4.271, 5.704, 16.061], [5.673, 5.033, 16.471], [3.98, 4.497, 8.159], [5.157, 0.792, 7.512], [2.177, 4.221, 12.601], [8.188, 7.866, 13.056], [3.199, 0.541, 10.899], [7.414, 4.981, 6.617], [7.285, 8.77, 12.128], [7.052, 0.44, 15.369], [7.609, 6.741, 19.683], [0.578, 7.888, 18.196], [7.634, 1.374, 19.679], [4.127, 3.036, 18.183], [5.901, 0.364, 19.579], [5.646, 5.513, 19.531], [7.82, 7.941, 18.037], [0.676, 10.488, 18.133], [3.167, 5.51, 17.228], [9.396, 2.744, 20.148], [2.382, 9.669, 23.867], [5.939, 7.909, 20.253], [2.38, 2.985, 22.342], [2.299, 4.027, 18.54], [5.879, 8.234, 22.347], [9.466, 9.245, 18.382], [4.13, 6.83, 21.861], [5.915, 2.825, 20.15], [9.381, 9.665, 23.872], [7.629, 9.352, 22.054], [2.379, 1.609, 23.814], [9.365, 7.992, 20.155], [3.586, 5.133, 14.707], [4.132, 0.32, 23.439], [2.368, 9.29, 18.563], [9.388, 4.065, 18.498], [2.38, 6.859, 23.817], [0.63, 9.352, 22.051], [0.633, 6.832, 21.86], [9.34, 0.175, 19.905], [0.63, 4.102, 22.049], [5.88, 2.986, 22.342], [7.631, 0.318, 23.44], [2.378, 4.417, 23.868], [7.628, 6.832, 21.861], [2.484, 5.497, 19.882], [4.129, 1.581, 21.858], [7.63, 5.569, 23.44], [0.632, 1.58, 21.856], [9.38, 2.985, 22.341], [9.373, 5.468, 19.985], [5.881, 4.414, 23.871], [9.489, 1.595, 15.711], [4.13, 5.569, 23.442], [7.631, 1.581, 21.857], [5.58, 0.615, 14.063], [0.631, 5.568, 23.439], [9.381, 6.856, 23.814], [0.621, 1.319, 19.738], [4.13, 4.103, 22.054], [2.282, 8.004, 20.236], [9.38, 8.235, 22.346], [3.69, 0.326, 17.952], [4.133, 9.355, 22.05], [9.38, 1.605, 23.81], [0.612, 5.237, 18.175], [2.381, 8.235, 22.344], [4.125, 1.41, 19.648], [0.631, 0.32, 23.438], [4.012, 8.082, 18.335], [4.148, 6.83, 19.806], [0.683, 2.725, 18.229], [5.88, 9.663, 23.876], [6.3, 1.864, 12.72], [9.381, 4.415, 23.869], [2.391, 2.768, 20.174], [6.015, 3.977, 18.361], [7.657, 2.796, 18.187], [0.606, 6.599, 19.772], [5.881, 1.603, 23.809], [7.631, 4.103, 22.052], [5.877, 6.854, 23.817], [2.439, 8.009, 14.147], [7.719, 5.293, 18.164], [8.06, 0.3, 17.755], [0.443, 8.734, 12.596], [8.334, 9.85, 11.387], [9.3, 9.439, 16.128], [9.648, 3.496, 13.595], [10.136, 3.211, 15.265], [5.801, 9.488, 17.628], [7.706, 6.378, 15.996], [2.385, 0.24, 20.071], [2.297, 8.903, 16.482], [1.161, 6.465, 16.162], [2.258, 1.106, 16.084], [3.517, 3.734, 13.649], [3.896, 7.904, 12.19], [9.385, 4.486, 16.222], [1.35, 3.258, 15.422]]}, "structure_after_r2SCAN": {"cell_angstrom": [10.5, 10.5, 29.0], "elements": "Si Si O O O Si O Si Si O O Si O O Si O O O O O O Si O O Si Si Si Si O O O Si O O O O Si O Si O O O O O Si O O O Si O O Si O Si O O Si O O O Si O Si O O O O O Si O Si O Hf O Hf O O O O O O O O O Hf Hf Hf Hf O O O O O O O Hf Hf Hf O O O O O Hf Hf O O O O Hf O Hf O O O Hf O Hf Hf O Hf O O Hf O O O O Hf Hf Hf O Hf O O O O O Hf O Hf O O O O O O Sr O O O Ge Sr Sr O O Sr Sr Ge Sr O O", "tags": "110100111011100001001011010000100110001000000011011111000101111100111011111111111121212121222112112221222221222212122122121212212121112121111222111111111111111111", "positions_angstrom": [[9.761, 3.735, 11.918], [5.757, 7.552, 9.472], [6.332, 1.3, 5.124], [3.85, 2.796, 14.292], [5.314, 8.679, 8.332], [4.929, 1.329, 5.978], [4.11, 1.716, 11.728], [7.552, 2.889, 9.998], [8.136, 1.087, 16.035], [9.841, 3.925, 6.852], [5.954, 3.046, 10.187], [2.9, 9.239, 15.099], [4.086, 8.059, 15.349], [1.359, 10.039, 5.371], [8.41, 9.022, 7.318], [3.289, 8.158, 5.551], [5.456, 6.79, 6.348], [8.322, 3.339, 11.314], [3.045, 9.826, 7.564], [9.927, 9.384, 6.889], [4.457, 6.647, 9.946], [8.284, 3.799, 7.313], [2.149, 1.348, 10.026], [3.735, 10.522, 14.572], [10.483, 0.13, 6.016], [1.432, 5.518, 11.339], [7.74, 1.018, 5.899], [6.879, 6.454, 7.042], [4.402, 2.863, 6.058], [0.426, 1.409, 6.886], [10.198, 0.415, 9.902], [3.821, 6.833, 6.33], [3.861, 0.31, 5.288], [4.593, 4.338, 12.033], [0.2, 2.431, 11.504], [8.003, 7.577, 6.713], [0.567, 2.962, 7.278], [3.082, 6.84, 7.809], [0.621, 1.813, 10.063], [7.867, 2.301, 6.885], [8.279, 9.181, 8.91], [9.19, 0.723, 5.145], [6.716, 6.516, 8.661], [3.444, 5.372, 5.704], [4.472, 10.071, 8.337], [1.948, 3.514, 6.703], [5.893, 9.938, 12.718], [4.322, 10.439, 9.875], [2.856, 9.693, 5.934], [-0.112, 5.031, 11.158], [7.794, 1.305, 9.625], [3.413, 5.781, 9.003], [6.292, 8.147, 10.882], [8.616, 10.451, 9.932], [8.104, 3.951, 8.905], [0.556, 2.949, 8.896], [3.469, 4.04, 6.654], [2.217, 5.257, 9.915], [7.447, 10.14, 6.68], [1.59, 7.064, 11.667], [5.263, 2.922, 11.64], [2.611, 9.954, 11.806], [3.894, 6.436, 15.702], [5.261, 5.898, 16.353], [3.98, 4.497, 8.159], [5.157, 0.792, 7.512], [1.986, 4.505, 12.509], [7.662, 8.008, 13.276], [3.255, 0.581, 10.915], [7.414, 4.981, 6.617], [7.067, 8.949, 12.157], [6.662, 0.888, 15.29], [7.301, 7.639, 19.516], [0.299, 8.82, 18.086], [7.328, 2.309, 19.543], [3.8, 3.959, 18.004], [5.58, 1.332, 19.495], [5.356, 6.459, 19.374], [7.556, 8.813, 17.893], [0.392, 11.398, 17.996], [2.59, 6.172, 16.594], [9.056, 3.694, 19.999], [2.068, 10.652, 23.699], [5.625, 8.892, 20.04], [2.066, 3.968, 22.174], [1.933, 4.919, 18.244], [5.566, 9.217, 22.179], [9.174, 10.163, 18.278], [3.816, 7.814, 21.693], [5.587, 3.793, 19.994], [9.068, 10.649, 23.704], [7.316, 10.336, 21.886], [2.066, 2.592, 23.646], [9.072, 8.933, 20.008], [3.752, 5.819, 14.17], [3.818, 1.303, 23.271], [2.07, 10.199, 18.408], [9.047, 4.975, 18.343], [2.067, 7.843, 23.649], [0.317, 10.336, 21.883], [0.319, 7.815, 21.692], [9.039, 1.125, 19.765], [0.316, 5.086, 21.881], [5.566, 3.969, 22.174], [7.318, 1.302, 23.272], [2.064, 5.401, 23.7], [7.315, 7.816, 21.693], [2.231, 6.442, 19.519], [3.815, 2.565, 21.69], [7.317, 6.552, 23.272], [0.319, 2.564, 21.688], [9.067, 3.968, 22.173], [9.047, 6.41, 19.829], [5.568, 5.397, 23.703], [8.929, 2.39, 15.515], [3.816, 6.552, 23.274], [7.318, 2.564, 21.689], [5.338, 1.041, 13.848], [0.317, 6.552, 23.271], [9.067, 7.839, 23.646], [0.319, 2.26, 19.584], [3.817, 5.086, 21.885], [2.004, 8.946, 20.081], [9.067, 9.218, 22.178], [3.44, 1.185, 17.804], [3.82, 10.339, 21.882], [9.067, 2.588, 23.642], [0.241, 6.168, 18.013], [2.068, 9.219, 22.176], [3.802, 2.366, 19.49], [0.318, 1.303, 23.27], [3.643, 8.876, 18.074], [3.856, 7.763, 19.652], [0.297, 3.648, 18.076], [5.566, 10.646, 23.708], [6.277, 2.394, 12.76], [9.067, 5.399, 23.701], [2.05, 3.728, 19.968], [5.693, 4.888, 18.217], [7.319, 3.686, 18.022], [0.303, 7.511, 19.623], [5.568, 2.586, 23.641], [7.317, 5.086, 21.884], [5.564, 7.838, 23.648], [1.885, 8.493, 14.083], [7.391, 6.186, 17.982], [7.718, 1.149, 17.638], [0.426, 9.027, 12.216], [8.321, 9.808, 11.405], [9.036, 10.24, 16.053], [9.522, 4.058, 13.448], [9.819, 3.898, 15.184], [5.529, 10.298, 17.696], [7.325, 7.165, 15.723], [2.093, 1.177, 19.905], [1.963, 9.769, 16.282], [0.547, 7.51, 16.055], [2.118, 1.832, 15.864], [3.462, 4.241, 13.414], [3.786, 7.861, 12.406], [9.084, 5.263, 16.028], [1.016, 3.832, 15.381]]}, "run_times": ["melt and quench of 2 cells with the learned potential PET-MAD, 64 runs (162 atoms): 2,434 to 6,188 s each on 4 vCPUs (AMD EPYC, Intel Xeon).", "r²SCAN relaxation, 128 runs (162 atoms): 106 to 1,242 s each on 16 vCPUs (AMD EPYC, Intel Xeon).", "HSE06 single point, 4 runs (162 atoms): 413 to 866 s each on 16 vCPUs (AMD EPYC, Intel Xeon)."]}